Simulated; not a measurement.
{"formula": "Ba2Au3Zn4Al", "space_group": "P-4m2", "property": "relaxed structure and formation energy", "method": {"name": "r²SCAN", "program": "dft", "known_error": "On alloys and other crystals with few anions or none in our tests, it missed measured formation enthalpies by 0.05 eV per atom and volumes by 1.5% on average. Its competing phases and elements may have used any of our builds. Put on one zero, their energies agreed within 0.13 meV per atom in nine of ten, but about one magnetic run in fifty ended in another state."}, "notes": ["A learned potential took the relaxation's first steps, and DFT finished it. No distortion of lower symmetry was looked for, except any that an order of spins or orbitals brings, so the crystal may be unstable against one.", "The values with spin–orbit coupling rest on a further run, with no atom moved. All the others leave it out.", "The hull is built from a list of measured and predicted phases of these elements, in the same method. Most of those were relaxed by a learned potential and then loosely by DFT, which in a few left the potential's cell as it was.", "In our tests the cohesive energies of 22 transition metals missed by 0.4 eV per atom on average, and a compound carries its elements' errors in proportion.", "The states at the Fermi level are averaged over about 0.1 eV.", "A label such as Au1 counts that element's sites, in the structure's order.", "The formation energy is relative to bcc Ba, fcc Au, hcp Zn and fcc Al.", "Our list of phases has no other structure of this formula, so none was compared."], "values": {"formation_energy_eV_per_atom": -0.467, "energy_above_hull_meV_per_atom": 60, "cohesive_energy_eV_per_atom": 2.85, "band_gap_eV": 0.0, "states_at_fermi_level_per_eV_per_atom": 0.51, "unenhanced_sommerfeld_coefficient_mJ_per_K2_per_mol_of_atoms": 1.19, "density_g_per_cm3": 8.51, "volume_Å3_per_atom": 22.53, "magnetic_order": "none", "formation_energy_with_spin_orbit_eV_per_atom": -0.477, "band_gap_with_spin_orbit_eV": 0.0, "states_at_fermi_level_with_spin_orbit_per_eV_per_atom": 0.47, "dimensions_of_bonding": 3, "is_polar": false, "nearest_neighbours_Å": {"Au–Zn": 2.65, "Zn–Al": 2.65, "Ba–Au": 3.47}, "neighbours": {"Ba": "6 Au (4 at 3.47 and 2 at 3.57 Å), 8 Zn (4 at 3.49 and 4 at 3.55 Å) and 2 Al at 3.57 Å", "Au1": "4 Zn at 2.65 Å, 4 Al at 3.20 Å and 4 Ba at 3.57 Å [distorted cuboctahedron]", "Au2": "5 Zn (4 at 2.66 and 1 at 2.73 Å) and 4 Ba at 3.47 Å", "Zn1 and Zn2": "4 Au at 2.66 Å, 4 Zn at 3.20 Å and 4 Ba at 3.55 Å", "Zn3": "3 Au (2 at 2.65 and 1 at 2.73 Å), 2 Al at 2.65 Å and 4 Ba at 3.49 Å", "Al": "4 Zn at 2.65 Å, 4 Au at 3.20 Å and 4 Ba at 3.57 Å [distorted cuboctahedron]"}, "lowest_mixture_of_other_formulas": [{"formula": "Ba2Au3Zn", "space_group": "Fmmm", "share_of_atoms": 0.371, "formation_energy_eV_per_atom": -0.712, "structure_is_from": "OQMD"}, {"formula": "BaZn13", "space_group": "Fm-3c", "share_of_atoms": 0.356, "formation_energy_eV_per_atom": -0.216, "structure_is_from": "the Materials Project"}, {"formula": "Ba2Au5Al5", "space_group": "Amm2", "share_of_atoms": 0.24, "formation_energy_eV_per_atom": -0.685, "structure_is_by_analogy": true}, {"formula": "Ba3Au4Zn2", "space_group": "C2/m", "share_of_atoms": 0.033, "formation_energy_eV_per_atom": -0.676, "structure_is_from": "Alexandria"}], "energy_above_that_mixture_meV_per_atom": 60}, "structure": {"cell": {"a": 4.528, "c": 10.991}, "sites": [["Ba", "2g", 0, 0.5, 0.2511], ["Au", "1a", 0, 0, 0], ["Au", "2g", 0, 0.5, 0.6264], ["Zn", "1c", 0.5, 0.5, 0.5], ["Zn", "1d", 0, 0, 0.5], ["Zn", "2g", 0, 0.5, 0.8748], ["Al", "1b", 0.5, 0.5, 0]], "relaxed_in": "r²SCAN", "before_relaxation": {"source": "a calculated one from the Alexandria database", "space_group": "P-4m2", "cell": {"a": 4.546, "c": 11.277}, "sites": [["Ba", "2g", 0, 0.5, 0.2493], ["Au", "1a", 0, 0, 0], ["Au", "2g", 0, 0.5, 0.6296], ["Zn", "1c", 0.5, 0.5, 0.5], ["Zn", "1d", 0, 0, 0.5], ["Zn", "2g", 0, 0.5, 0.8734], ["Al", "1b", 0.5, 0.5, 0]]}}, "notes_on_the_results": {"notes": ["No lower state came from starting with parallel spins."]}, "run_times": {"relaxation_and_ground_state": ["The learned potential PET-MAD, first guess at the structure, which DFT may not use (10 atoms): 9 s on 4 vCPUs (Intel Xeon).", "r²SCAN single point, 5 runs (10 atoms): from 14 s (144 k-points, light settings) to 29 s (384 k-points) on 4 vCPUs (AMD EPYC), summing to 1.8 min.", "r²SCAN relaxation (10 atoms, 192 k-points, 5 steps): 12 s on 16 vCPUs (AMD EPYC).", "r²SCAN single point with band energies (10 atoms, 196 k-points, bands at 121 k-points): 19 s on 16 vCPUs (AMD EPYC).", "r²SCAN single point with density of states (10 atoms, 147 k-points, 1,176-point k-mesh for the density of states): 13 s on 16 vCPUs (AMD EPYC).", "r²SCAN+SOC single point with density of states (10 atoms, 147 k-points, 1,176-point k-mesh for the density of states): 30 s on 16 vCPUs (AMD EPYC).", "Together these used 28 vCPU-minutes."]}}